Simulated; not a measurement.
{"formula": "BiSe2", "space_group": "C2/m", "property": "one free layer's structure and bands, and the energy to peel it off the crystal", "method": {"name": "r²SCAN+rVV10, with HSE06 for the gap that is marked so", "program": "dft", "known_error": "In our tests its exfoliation energies lay within the wide scatter of measurements for three crystals and 35% under the one measurement for a fourth, the gaps of 11 monolayers were on average a fifth narrower than tunnelling spectra give on a substrate (which itself narrows them), and the ionisation energies of three dichalcogenides were within 0.15 eV of the usual values on a substrate, so that with the narrow gaps their affinities came out 0.4 to 0.6 eV too large, while wide-gap BN's ionisation energy was 1.5 eV too small. Those tests were all without HSE06."}, "notes": ["Here k is in the reciprocal vectors of the layer's cell.", "The layer's other figures leave out spin–orbit coupling.", "The shortest contact between the crystal's layers is Se–Se.", "The layer was relaxed with about 14 Å of vacuum between its images, keeping its symmetry, and wasn't tested for distortions or unstable vibrations. Its cell is converged to about 0.3% by its stress, with any steps made between relaxations in fixed cells.", "The space group and the ground state are the bulk crystal's, as are the sizes of the errors in the later notes, though their warnings about the method hold for the layer too.", "The remaining notes are on the crystal's structure and ground state.", "The ground state's two gaps alone don't show whether spin–orbit coupling has inverted the bands.", "Without spin–orbit coupling, the gap in r²SCAN+rVV10 of a compound of Pb, Bi or Po can be far wider than the real one, as it is in PbTe and Bi₂Te₃."], "caution": "Some of these results are doubtful; see the notes after them.", "structure": {"free_layer": {"layer_group_in_its_standard_setting": "c2/m11", "cell": {"a": 4.225, "b": 7.657, "gamma": 106.02}, "columns": ["element", "x", "y", "height_Å"], "atoms": [["Bi", 0.6693, 0.3385, -1.188], ["Bi", 0.3307, 0.6615, 1.188], ["Se", 0.3132, 0.6263, -1.422], ["Se", 0.0274, 0.0548, -1.096], ["Se", 0.9726, 0.9452, 1.096], ["Se", 0.6868, 0.3737, 1.422]], "relaxed_in": "r²SCAN+rVV10"}, "bulk_crystal": {"cell": {"a": 14.733, "b": 4.197, "c": 5.698, "beta": 108.32}, "sites": [["Bi", "4i", 0.1441, 0, 0.2386], ["Se", "4i", 0.2165, 0, 0.7373], ["Se", "4i", 0.4946, 0, 0.7031]], "relaxed_in": "r²SCAN+rVV10", "starting_structure": "a calculated one from the Alexandria database"}}, "values": {"exfoliation_energy_meV_per_Å2": 35.4, "exfoliation_energy_meV_per_atom": 182, "layer_band_gap_eV": 1.12, "layer_gap_is_direct": false, "layer_least_direct_gap_eV": 1.44, "layer_valence_top_at": "a point near k = (0.33, −0.17)", "layer_conduction_bottom_at": "Γ", "layer_band_gap_hse06_eV": 1.56, "layer_band_gap_with_spin_orbit_eV": 0.78, "layer_ionisation_energy_eV": 4.69, "layer_electron_affinity_eV": 3.57, "layer_magnetic_order": "none", "layer_thickness_between_outermost_nuclei_Å": 2.84, "layer_strain_when_freed_percent": {"least": -0.1, "greatest": 0.7}, "layer_spacing_in_the_crystal_Å": 5.41, "shortest_contact_between_layers_Å": 3.34}, "ground_state": {"method": "r²SCAN+rVV10", "program": "dft", "energy_above_hull_meV_per_atom": 40, "magnetic_order": "none"}, "notes_on_the_results": {"notes": ["Where the edges lie is less sure than the gap, since other valleys may come close.", "In HSE06, by the DFT code, at the same positions and without spin–orbit coupling, the layer's gap is 1.56 eV, indirect by 0.34 eV. The crystal's gap in HSE06 is 0.79 eV.", "In the DFT code's r²SCAN+rVV10, the layer's gap is 0.78 eV with spin–orbit coupling and 1.12 eV without.", "The remaining notes are on the crystal's structure and ground state.", "The crystal's relaxation began in space group P-1 with 6 atoms in the primitive cell, and ended within 0.03 Å of the higher symmetry of space group C2/m.", "Another structure of this formula, one from the Materials Project in space group C2/m too but with its atoms arranged differently, lies 25 meV per atom below the crystal."]}, "run_times": {"this_property": ["r²SCAN+rVV10 single point, 8 runs (6 atoms, 224 k-points): 7 to 10 s each on 16 vCPUs (AMD EPYC), summing to 70 s.", "r²SCAN+rVV10 single point, 3 runs (6 atoms, cell with vacuum): from 11 s (18 k-points) to 15 s (32 k-points) on 4 vCPUs (AMD EPYC), summing to 37 s.", "r²SCAN+rVV10 relaxation in a fixed cell, 4 runs (6 atoms, 32 k-points, cell with vacuum): from 9 s to 12 s (both of those: 6 steps) on 16 vCPUs (AMD EPYC), summing to 43 s.", "r²SCAN+rVV10 single point with band energies, 4 runs (6 atoms, 18 k-points, cell with vacuum): from 10 s to 18 s (both of those: bands at 50 k-points) on 16 vCPUs (AMD EPYC), summing to 50 s.", "r²SCAN+rVV10 single point with band energies, 4 runs (6 atoms, 18 k-points, cell with vacuum): from 12 s (bands at 8 k-points) to 18 s (bands at 30 k-points) on 4 vCPUs (AMD EPYC), summing to 63 s.", "HSE06 single point with band energies (6 atoms, 40 k-points, bands at 5 k-points, cell with vacuum): 29 s on 32 vCPUs (AMD EPYC).", "HSE06 single point with band energies (6 atoms, 112 k-points, bands at 7 k-points): 36 s on 16 vCPUs (AMD EPYC).", "r²SCAN+rVV10+SOC single point with band energies, 2 runs (6 atoms, 15 k-points, cell with vacuum): 11 s (bands at 15 k-points) and 11 s (with a search for the band edges over many further k-points) on 16 vCPUs (AMD EPYC).", "Together these used 81 vCPU-minutes."]}}